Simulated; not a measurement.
{"formula": "SrCa2Ni", "space_group": "Cmcm", "property": "relaxed structure and formation energy", "method": {"name": "r²SCAN+rVV10", "program": "dft", "known_error": "On layered crystals in our tests, it missed measured formation enthalpies by 0.08 eV per atom and volumes by 1.9% on average. Its competing phases and elements may have used any of our builds. Put on one zero, their energies agreed within 0.13 meV per atom in nine of ten, but about one magnetic run in fifty ended in another state."}, "notes": ["A learned potential took the relaxation's first steps, and DFT finished it. No distortion of lower symmetry was looked for, except any that an order of spins or orbitals brings, so the crystal may be unstable against one.", "The hull is built from a list of measured and predicted phases of these elements, in the same method. Most of those were relaxed by a learned potential and then loosely by DFT, which in a few left the potential's cell as it was.", "In our tests the cohesive energies of 22 transition metals missed by 0.4 eV per atom on average, and a compound carries its elements' errors in proportion.", "The states at the Fermi level are averaged over about 0.1 eV."], "caution": "Some of these results are doubtful; see the notes after them.", "values": {"formation_energy_eV_per_atom": 0.039, "energy_above_hull_meV_per_atom": 88, "cohesive_energy_eV_per_atom": 2.78, "band_gap_eV": 0.0, "states_at_fermi_level_per_eV_per_atom": 0.54, "unenhanced_sommerfeld_coefficient_mJ_per_K2_per_mol_of_atoms": 1.27, "density_g_per_cm3": 2.9, "volume_Å3_per_atom": 32.39, "magnetic_order": "none", "dimensions_of_bonding": 2, "is_polar": false, "nearest_neighbours_Å": {"Ca–Ni": 2.96, "Sr–Ni": 3.03}, "neighbours": {"Sr": "2 Ni at 3.03 Å (84° apart) and 6 Ca (4 at 3.83 and 2 at 3.92 Å)", "Ca": "3 Ni (2 at 2.96 and 1 at 3.36 Å, the nearest two 87° apart), 3 Ca (1 at 3.46 and 2 at 3.54 Å) and 3 Sr (2 at 3.83 and 1 at 3.92 Å)", "Ni": "6 Ca (4 at 2.96 and 2 at 3.36 Å) and 2 Sr at 3.03 Å"}, "lowest_mixture_of_other_formulas": [{"formula": "Ca3Ni2", "space_group": "C2/m", "share_of_atoms": 0.625, "formation_energy_eV_per_atom": -0.078, "structure_is_from": "our own calculations"}, {"formula": "Sr", "share_of_atoms": 0.25}, {"formula": "Ca", "share_of_atoms": 0.125}], "energy_above_that_mixture_meV_per_atom": 88}, "structure": {"cell": {"a": 4.066, "b": 13.18, "c": 9.671}, "sites": [["Sr", "4c", 0, 0.0799, 0.25], ["Ca", "8f", 0, 0.3468, 0.0709], ["Ni", "4c", 0, 0.7505, 0.25]], "relaxed_in": "r²SCAN+rVV10", "before_relaxation": {"source": "a calculated one from the Alexandria database", "space_group": "Cmcm", "cell": {"a": 4.114, "b": 13.13, "c": 9.7}, "sites": [["Sr", "4c", 0, 0.0777, 0.25], ["Ca", "8f", 0, 0.3468, 0.07], ["Ni", "4c", 0, 0.7506, 0.25]]}}, "notes_on_the_results": {"notes": ["The strongest bonds, judged by their lengths, form layers, and the shortest contact between those is Sr–Ca at 4.07 Å.", "The formation energy is relative to fcc Sr (ferromagnetic in r²SCAN+rVV10, unlike the real metal; the moments lower that metal by about 8 meV per Sr atom), fcc Ca and ferromagnetic fcc Ni.", "Another structure of this formula, one from Alexandria in space group C2/m, lies 34 meV per atom below the crystal. That structure has a formation energy of 0.005 eV per atom and 33.3 Å³ per atom, and is listed with 8 atoms in its primitive cell. On its own mesh of k-points, that structure's gap is zero in r²SCAN+rVV10.", "No lower state came from starting with parallel spins.", "The Sr–Ca contact of 4.07 Å isn't counted as a bond, but is at most 5% longer than the mean of the bonds in the metals Sr and Ca, so the crystal's bonding may well be three-dimensional after all."]}, "run_times": {"relaxation_and_ground_state": ["The learned potential PET-OMat, first guess at the structure, which DFT may not use (8 atoms): 8 s on 4 vCPUs (Intel Xeon).", "r²SCAN+rVV10 single point, 4 runs (8 atoms): from 22 s (144 k-points, light settings) to 70 s (144 k-points, spin-polarised, light settings) on 4 vCPUs, summing to 2.4 min.", "r²SCAN+rVV10 single point (8 atoms, 400 k-points): 9 s on 16 vCPUs (AMD EPYC).", "r²SCAN+rVV10 relaxation (8 atoms, 162 k-points, 5 steps): 12 s on 16 vCPUs (AMD EPYC).", "r²SCAN+rVV10 single point with band energies (8 atoms, 160 k-points, bands at 168 k-points): 7 s on 16 vCPUs (AMD EPYC).", "Together these used 17 vCPU-minutes."]}}